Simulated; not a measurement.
{"formula": "MgBe2Te3", "space_group": "Cc", "property": "lattice thermal conductivity", "of": {"temperature_K": 600}, "method": {"name": "the phonons' Boltzmann equation with three-phonon, four-phonon and isotope scattering, and wave-like tunnelling between branches, on forces from r²SCAN+rVV10", "program": "The DFT code, phono3py 4.13 and FourPhonon 1.3, with our own scripts for the force constants", "known_error": "In our test of r²SCAN near 300 K on 44 crystals that are bonded in three dimensions, it lay typically 13% above single crystals' measured values and 50% above polycrystals', and one in ten was off by a factor of 2."}, "notes": ["Mg and Be are ordered here on sites with like surroundings, over which a real sample may mix them at random. The conductivity is the ordered model's. Scattering by disorder is left out, so the disordered alloy's may be several times lower, above all where it mixes unlike masses.", "The conductivity is a mean over directions, for the perfect lattice as it is at 0 K, whether or not that survives to this temperature.", "The force constants were fitted to the forces in 142 randomly displaced supercells, with Born charges found by perturbation theory with r²SCAN.", "The strongest bonds set the cubic forces' share, which says little of a loosely held atom.", "The carriers' medians are weighted by the heat that each mode carries, and that of the free path needn't be the product of the other two. These medians follow whichever modes still carry the heat, so more scattering can raise them.", "Branches are counted from the lowest at each wavevector.", "The phonons' mesh has 810 wavevectors, and a listed mode's share of the heat is that of all its equivalent wavevectors together. The modes nearest Γ also stand for the longer waves that the mesh misses, so their shares, and those of the lowest frequencies, depend on the mesh. The four-phonon rates are sampled at random, so the lifetime and share of a mode that is scattered mostly that way can be far off.", "Tunnelling between branches is in the conductivity, and is left out of the shares of the heat and of the medians.", "The grains' walls are taken to scatter every phonon. The values by axis within one grain have the bulk crystal's tunnelling.", "An element's sites are numbered in the order in which the structure lists them.", "Wavevectors q are in the reciprocal axes of the conventional cell.", "The values leave out spin–orbit coupling.", "The remaining notes are on the crystal's structure and ground state.", "The gap in r²SCAN+rVV10 is typically 20 to 30% too narrow, by our tests.", "With spin–orbit coupling a gap in r²SCAN+rVV10 is usually too narrow, so it needn't be nearer the real one than the gap without."], "structure": {"cell": {"a": 7.219, "b": 12.614, "c": 7.152, "beta": 108.58}, "sites": [["Mg", "4a", 0, 0.0862, 0], ["Be", "4a", 0.0011, 0.4165, 0.9937], ["Be", "4a", 0.497, 0.2427, 0.9929], ["Te", "4a", 0.3554, 0.3986, 0.0976], ["Te", "4a", 0.3602, 0.233, 0.6262], ["Te", "4a", 0.4034, 0.08, 0.1295]], "relaxed_in": "r²SCAN+rVV10", "starting_structure": "a calculated one from the Alexandria database"}, "values": {"conductivity_W_per_m_K": 6.8, "conductivity_by_axis_W_per_m_K": {"a": 7.0, "b": 6.5, "c": 6.9}, "isotopically_pure_conductivity_W_per_m_K": 7.2, "conductivity_in_100_nm_grains_W_per_m_K": 4.1, "conductivity_by_axis_within_one_100_nm_grain_W_per_m_K": {"a": 4.2, "b": 3.8, "c": 4.2}, "frequency_below_which_heat_is_carried_in_100_nm_grains_cm-1": {"50%": 67, "90%": 112}, "percent_of_heat_by_the_lowest_three_branches_in_100_nm_grains": 45, "lattice_thermal_diffusivity_mm2_per_s": 4.4, "isochoric_heat_capacity_MJ_per_m3_K": 1.55, "heat_carriers": {"median_free_path_nm": 52, "median_speed_km_per_s": 2.1, "median_lifetime_ps": 23, "percent_of_heat_capacity_that_carries_half_the_heat": 1.7}, "frequency_below_which_heat_is_carried_cm-1": {"50%": 47, "90%": 106}, "percent_of_heat_by_frequency_cm-1": {"0 to 20": 11, "20 to 40": 31, "40 to 60": 20, "60 to 80": 8, "80 to 100": 14, "100 to 120": 12, "over 120": 4}, "percent_of_heat_by_branch": {"1": 25, "2": 19, "3": 17, "4": 3, "5": 2, "6": 2, "7 to 36": 31}, "modes_that_carry_the_most_heat": [{"branch": 3, "at": "q = (0, 1/5, 0)", "equivalent_wavevectors": 2, "frequency_cm-1": 24, "speed_km_per_s": 4.4, "lifetime_ps": 95, "percent_of_heat": 1.7}, {"branch": 3, "at": "q = (1/9, 1/5, 0)", "equivalent_wavevectors": 4, "frequency_cm-1": 33, "speed_km_per_s": 4.3, "lifetime_ps": 57, "percent_of_heat": 1.6}, {"branch": 3, "at": "q = (0, 1/5, 1/9)", "equivalent_wavevectors": 4, "frequency_cm-1": 33, "speed_km_per_s": 4.2, "lifetime_ps": 56, "percent_of_heat": 1.6}, {"branch": 1, "at": "q = (1/9, 1/5, 0)", "equivalent_wavevectors": 4, "frequency_cm-1": 17, "speed_km_per_s": 2.6, "lifetime_ps": 140, "percent_of_heat": 1.6}, {"branch": 3, "at": "q = (1/9, 0, 0)", "equivalent_wavevectors": 2, "frequency_cm-1": 25, "speed_km_per_s": 4.6, "lifetime_ps": 65, "percent_of_heat": 1.3}, {"branch": 3, "at": "q = (0, 0, 1/9)", "equivalent_wavevectors": 2, "frequency_cm-1": 26, "speed_km_per_s": 4.6, "lifetime_ps": 64, "percent_of_heat": 1.2}, {"branch": 1, "at": "q = (0, 1/5, 1/9)", "equivalent_wavevectors": 4, "frequency_cm-1": 17, "speed_km_per_s": 2.6, "lifetime_ps": 110, "percent_of_heat": 1.2}, {"branch": 1, "at": "q = (0, 1/5, 0)", "equivalent_wavevectors": 2, "frequency_cm-1": 11, "speed_km_per_s": 2.0, "lifetime_ps": 280, "percent_of_heat": 1.1}], "heat_capacity_weighted_anharmonic_linewidth_percent_of_frequency": 1.6, "cubic_forces_at_classical_thermal_displacements_percent_of_harmonic": 26, "four_phonon_percent_of_heat_carrying_phonons_scattering": 20, "tunnelling_percent_of_conductivity": 2}, "ground_state": {"method": "r²SCAN+rVV10", "program": "dft", "energy_above_hull_meV_per_atom": 45, "magnetic_order": "none"}, "notes_on_the_results": {"notes": ["The conductivity would be 29% higher without four-phonon scattering, and 1% lower in the relaxation-time approximation.", "Our own correction for the longest sound waves, which phono3py's mesh samples poorly, gives 10% of the conductivity.", "Tunnelling isn't calculated again for the mean values without four-phonon scattering, with one isotope of each element and in grains, but is held at 0.17 W/(m K).", "By the fitted force constants, the lowest optical mode at Γ is 57 cm⁻¹, moving the atoms mostly along a, with 89% of its kinetic energy on Te (39% on Te3 and 31% on Te1); and the lowest mode of the waves that double the cell, at q = (0, 0, 1/2), is 43 cm⁻¹, moving the atoms mostly along a, with 89% of its kinetic energy on Te (34% on Te1 and 28% on Te2).", "A separate calculation of its harmonic spectrum, by frozen waves, found no imaginary mode at its own wavevectors."]}, "run_times": {"this_property": ["Drawing of randomly displaced supercells: 1 s on 4 vCPUs (AMD EPYC).", "r²SCAN+rVV10 single point, 81 runs: from 13 s (36 atoms, 6 k-points) to 87 s (36 atoms, 24 k-points) on 4 vCPUs, summing to 45 min.", "r²SCAN+rVV10 single point, 50 runs: from 5 s (36 atoms, 6 k-points) to 43 s (60 atoms, 2×2×2 k-mesh) on 16 vCPUs, summing to 12 min.", "r²SCAN+rVV10 single point, 15 runs: from 3 s (60 atoms, 2×2×2 k-mesh) to 4 s (48 atoms, 12 k-points) on one H100 GPU, summing to 46 s.", "r²SCAN DFPT permittivity and Born charges with their ground state (12 atoms, 60 k-points, further k-points of its own for the field's response): 4 s on one H100 GPU.", "phono3py and FourPhonon, phonon Boltzmann transport with three-phonon scattering and randomly sampled four-phonon processes, after a fit of force constants to given forces (12 atoms, 810 three-phonon q-points): 7.3 min on 16 vCPUs (Intel Xeon).", "Together these used 8.2 vCPU-hours and 51 s of an H100."]}}